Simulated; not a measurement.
{"formula": "Ba2RuRhGa6", "space_group": "Immm", "property": "orbital make-up of the electronic states", "method": {"name": "r²SCAN, with Löwdin's projections of the states", "program": "our DFT code", "known_error": "In our tests on 61 crystals, our DFT code and VASP agreed within 0.05 eV on a centre and 1 point on a share nine times in ten, but another choice of orbitals often changes a share by 10 to 60% of itself, and typically moves a centre by 0.1 eV, or by 0.3 for an early metal's d and 0.7 for a metal's p."}, "notes": ["Our DFT code projects the states on free atoms' orbitals, made orthogonal by Löwdin's method, and our own script averages over energy, so counts and shares are approximate.", "A shell's centre is the mean energy of the middle 80% of its filled states, over all its element's atoms, and its marks are the means around their 10% and 90% points. Its count includes its share of the bonds, so a formally empty shell has one too.", "Energies are from the Fermi level, and states are counted down to −12 eV, or −17 for Ba 5p, Ga 4s and Ga 4p. A shell may have gaps between its marks, so its centre is a mean and needn't be a level. Weight in a distant band can pull a mark far out, and the centre too.", "Densities of states are of both spins, and are converged to about 5%, except beside narrow peaks and in dips. Those at the Fermi level are averaged over about 0.1 eV, so beside a steep edge they take in its tail.", "The rest of the states lies in shells that aren't named, such as most elements' outer s, or in no orbital, as between the atoms. Most metals' empty p shells aren't projected on, so their neighbours' counts and shares take in part of that weight.", "The empty d shell of Ba is projected on for the shares, and not for the counts.", "The d shell of Ba is wide enough to take in part of the neighbours' states, so its weight at the Fermi level can be too high.", "These states are calculated without spin–orbit coupling, which would split Ba 5p."], "structure": {"cell": {"a": 6.834, "b": 6.838, "c": 9.604}, "sites": [["Ba", "4i", 0, 0, 0.2836], ["Ru", "2b", 0, 0.5, 0.5], ["Rh", "2d", 0.5, 0, 0.5], ["Ga", "4j", 0.5, 0, 0.2498], ["Ga", "8n", 0.2146, 0.214, 0]], "relaxed_in": "r²SCAN", "starting_structure": "a calculated one from the Alexandria database"}, "values": {"filled_shells": {"Ba 5p": {"electrons_per_atom": 5.9, "centre_eV": -14.07, "lower_mark_eV": -14.3, "upper_mark_eV": -13.1}, "Ru 4d": {"electrons_per_atom": 7.5, "centre_eV": -2.94, "lower_mark_eV": -4.9, "upper_mark_eV": -1.3}, "Rh 4d": {"electrons_per_atom": 8.4, "centre_eV": -3.5, "lower_mark_eV": -5.3, "upper_mark_eV": -2.0}, "Ga 4s": {"electrons_per_atom": 1.3, "centre_eV": -6.6, "lower_mark_eV": -8.5, "upper_mark_eV": -4.2}, "Ga 4p": {"electrons_per_atom": 2.1, "centre_eV": -3.04, "lower_mark_eV": -8.1, "upper_mark_eV": -0.6}}, "states_at_the_fermi_level_per_eV_per_atom": 0.42, "mean_states_per_eV_per_atom_in_ranges_from_the_fermi_level": {"−1.5 to 0 eV": 0.34, "−0.3 to 0 eV": 0.36, "0 to 0.3 eV": 0.29, "0 to 1.5 eV": 0.57}, "shares_at_the_fermi_level_percent": {"Ga 4p": 32, "Ba 5d": 30, "Ru 4d": 20, "Rh 4d": 12, "Ga 4s": 1, "the rest": 4}, "states_at_the_fermi_level_per_eV_per_atom_of_its_element": {"Ba 5d": 0.63, "Ru 4d": 0.85, "Rh 4d": 0.51, "Ga 4s": 0.01, "Ga 4p": 0.22}}, "ground_state": {"method": "r²SCAN", "program": "our DFT code", "energy_above_hull_meV_per_atom": 35, "magnetic_order": "none"}, "notes_on_the_results": {"notes": ["Within 1.5 eV of the Fermi level the density of states, per eV and atom and averaged over about 0.1 eV, is highest (1.00) at +0.90 eV. Within 1.5 eV of the Fermi level it is lowest (0.14) at +0.35 eV."]}, "run_times": {"this_property": ["Our DFT code, r²SCAN single point with density of states, 2 runs (10 atoms, 8×8×8 k-mesh, 14×14×14 k-mesh for the density of states): 38 to 55 s each on 16 vCPUs (AMD EPYC).", "Of these, the runs added for the analysis of the shells (methods run: r²SCAN) used 15 vCPU-minutes.", "Of these, the runs added for the analysis of the Fermi level (methods run: r²SCAN) used 10 vCPU-minutes.", "A calculation may also rest on runs that weren't added for it."]}}